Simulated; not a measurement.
{"formula": "Al", "space_group": "Fm-3m", "property": "dilute substitutional solute", "of": {"solute": "La"}, "method": {"name": "r²SCAN supercell, relaxed in a fixed cell and corrected for its strain", "program": "dft", "known_error": "In pure non-magnetic metals, plain r²SCAN missed 22 measured heats of solution by 0.13 eV on average and up to 0.5, 32 changes of volume by 0.6 Å³ and up to 3.8, with transition metals' the worst, and 18 bindings with a vacancy by 0.07 eV and up to 0.2, and all three heats at saturation were 0.3 to 0.7 eV too high."}, "notes": ["One atom of La took the place of one of Al in a supercell of 48 atoms that repeats every 9.8 Å, and the atoms were relaxed in the fixed cell.", "No site between the atoms was calculated. Each relaxation kept its starting symmetry, so a lower form with less would have been missed. Zero-point motion and the entropy of vibrations are left out."], "caution": "Some of these results are doubtful; see the notes after them.", "structure": {"cell": {"a": 3.993}, "sites": [["Al", "4a", 0, 0, 0]], "relaxed_in": "r²SCAN", "starting_structure": "a measured one from the Crystallography Open Database"}, "values": {"replaces": "Al", "heat_of_solution_from_its_element_eV": 0.71, "heat_of_solution_at_saturation_eV": 2.64, "change_of_volume_Å3_per_solute_atom": 26.7, "strongest_binding_with_a_neighbouring_vacancy_eV": 0.62}, "ground_state": {"method": "r²SCAN", "program": "dft", "energy_above_hull_meV_per_atom": 0, "magnetic_order": "none"}, "notes_on_the_results": {"notes": ["Its heat of solution is 0.71 eV, counted from double hcp La (space group P6_3/mmc). At saturation the heat is 2.64 eV, with a chemical potential, counted from the element at 0 K, of −1.93 eV for La, in equilibrium with solid La₃Al₁₁ from the Materials Project. The higher that is, the less dissolves.", "Relaxing moves the nearest atoms: 12 Al by 0.16 Å outwards on average. By the cell's stress and the host's bulk modulus, each atom of La would swell the crystal by 26.7 Å³, or 168% of a mean atom's volume. For the fixed cell's strain, 0.18 eV has been taken off its energy there. For so large a misfit, larger cells changed the heats by up to 0.2 eV in our tests. No moment was put on the solute.", "Its binding energy with a vacancy of Al at 2.82 Å is 0.62 eV, so they attract. There the La moves 0.68 Å towards the empty site, which is 24% of the way. That is counted from the solute and the vacancy in cells of their own, with every cell corrected for its strain.", "The remaining notes are on the crystal's structure and ground state.", "Learned potentials relaxed some other structures of this formula and put them higher, and DFT didn't calculate them, so one may still be lower."]}, "run_times": {"this_property": ["Choice of a supercell: 5 s on 16 vCPUs (Intel Xeon).", "r²SCAN single point, 3 runs (1 atom, 10,080 k-points): 21 to 46 s each on 4 vCPUs (Intel Xeon), summing to 1.8 min.", "r²SCAN single point, 3 runs (210 k-points): from 62 s (48 atoms) to 93 s (47 atoms) on 16 vCPUs, summing to 3.7 min.", "r²SCAN relaxation in a fixed cell, 6 runs (3×3×3 k-mesh): from 11 s (48 atoms, 3 steps) to 34 s (48 atoms, 4 steps) on 16 vCPUs, summing to 1.9 min.", "Together these used 99 vCPU-minutes.", "Its runs, timed or not, include those on the perfect crystal, but not any shared ones behind its elements' energies and its competing phases."]}}